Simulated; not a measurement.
{"formula": "Ta6VW5", "space_group": "Immm", "property": "magnetic ground state among collinear orders", "method": {"name": "r²SCAN", "program": "dft", "known_error": "On metals of V to Ni other than oxides and halides in our tests, it told rightly whether a magnet has a net moment or is an antiferromagnet in 82 of 96, made strong magnets' net moments 14% too large on average, and gave moments to 13 of 22 that have no magnetic order. Its competing phases and elements may have used any of our builds. Put on one zero, their energies agreed within 0.13 meV per atom in nine of ten, but about one magnetic run in fifty ended in another state."}, "notes": ["The moments are spins alone, and a site's is that within a sphere whose radius is about 0.4 of its atom's shortest bond.", "The values with spin–orbit coupling rest on a further run, with no atom moved and the spins started along c. All the others leave it out.", "Plain r²SCAN's moments in the antiferromagnetic metals that we tested were about right where the measured ones are large, but 1 to 2 μB too high where those are about 2 μB or less. Plain r²SCAN also gives moments, small or large, to many metals that have no magnetic order."], "caution": "Some of these results are doubtful; see the notes after them.", "values": {"magnetic_order": "antiferromagnetic", "kind_of_order_is_decided_in_this_method": true, "net_moment_μB_per_formula_unit": 0.0, "site_moments_μB": {"V": [1.54, -1.54]}, "with_spin_orbit": {"sizes_of_spin_moments_μB": {"V": 1.55}}, "without_it_on_the_same_k_points": {"sizes_of_spin_moments_μB": {"V": 1.54}}, "list_of_orders": [{"order": "the ground state's order (spins opposed in all of the V–V pairs at 4.55 Å, all at 6.45 Å and half at 7.89 Å)", "energy_meV_per_magnetic_atom": -3.5}, {"order": "parallel spins", "energy_meV_per_magnetic_atom": 0}, {"order": "spins opposed in all of the V–V pairs at 4.55 Å, half at 6.45 Å and half at 7.89 Å", "energy_meV_per_magnetic_atom": 11.0}, {"order": "spins opposed in none of the V–V pairs at 4.55 Å, all at 6.45 Å and half at 7.89 Å", "energy_meV_per_magnetic_atom": 16.4}]}, "structure": {"cell": {"a": 4.559, "b": 6.438, "c": 13.674}, "sites": [["Ta", "4g", 0, 0.2511, 0], ["Ta", "8l", 0, 0.2496, 0.3332], ["V", "2b", 0, 0.5, 0.5], ["W", "2c", 0.5, 0.5, 0], ["W", "4i", 0, 0, 0.1643], ["W", "4j", 0.5, 0, 0.3331]], "relaxed_in": "r²SCAN", "starting_structure": "a calculated one from the Alexandria database"}, "ground_state": {"method": "r²SCAN", "program": "dft", "energy_above_hull_meV_per_atom": 21}, "notes_on_the_results": {"notes": ["By their coarse meshes of k-points, the list's energies can be several meV off.", "Spins are opposed in all of the V–V pairs at 4.56 Å and in all at 6.44 Å. The spins form alternating (110) layers, 3.7 Å apart.", "This is the lowest state found from seven collinear starts. The list's distances and energies, per V, are from rougher runs with fewer k-points, on the structure relaxed from parallel spins. With the two compared states relaxed and with the full k-points, this state lies 11.5 meV per V below parallel spins. The list leaves out further states, from +24 up."]}}